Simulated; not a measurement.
{"formula": "Mn3Sn5Cl16", "space_group": "P1", "property": "magnetic ground state among collinear orders", "method": {"name": "r²SCAN+U+rVV10 (U = 1.7 eV on Mn)", "program": "dft", "known_error": "On oxides and halides with a U in our tests, it told rightly whether a magnet has a net moment or is an antiferromagnet in 158 of 184, missed measured ordered moments by 0.3 μB on average, and gave an order to 10 of 11 that really have none. Its competing phases and elements may have used any of our builds. Put on one zero, their energies agreed within 0.13 meV per atom in nine of ten, but about one magnetic run in fifty ended in another state."}, "notes": ["The moments are spins alone, and a site's is that within a sphere whose radius is about 0.4 of its atom's shortest bond.", "A label such as Mn1 counts that element's sites, in the structure's order.", "The values with spin–orbit coupling rest on a further run, with no atom moved and the spins started along c. All the others leave it out.", "In our tests on five chlorides and bromides, the gap in r²SCAN with a U was up to 1.5 eV too narrow."], "caution": "Some of these results are doubtful; see the notes after them.", "structure": {"cell": {"a": 7.534, "b": 7.926, "c": 12.847, "alpha": 86.67, "beta": 87.56, "gamma": 63.54}, "sites": [["Mn", "1a", 0, 0, 0], ["Mn", "1a", 0.2138, 0.1121, 0.4724], ["Mn", "1a", 0.6939, 0.114, 0.484], ["Sn", "1a", 0.2005, 0.6758, 0.2445], ["Sn", "1a", 0.4969, 0.9347, 0.7371], ["Sn", "1a", 0.5143, 0.4859, 0.9594], ["Sn", "1a", 0.7356, 0.581, 0.4873], ["Sn", "1a", 0.9572, 0.4967, 0.998], ["Cl", "1a", 0.0199, 0.9756, 0.3745], ["Cl", "1a", 0.0547, 0.4194, 0.3635], ["Cl", "1a", 0.1233, 0.1991, 0.8874], ["Cl", "1a", 0.1559, 0.71, 0.8783], ["Cl", "1a", 0.2838, 0.3652, 0.0998], ["Cl", "1a", 0.3271, 0.8503, 0.0967], ["Cl", "1a", 0.3302, 0.8263, 0.5967], ["Cl", "1a", 0.372, 0.2548, 0.5909], ["Cl", "1a", 0.5315, 0.9764, 0.3703], ["Cl", "1a", 0.5767, 0.4197, 0.3774], ["Cl", "1a", 0.6741, 0.5603, 0.7795], ["Cl", "1a", 0.6759, 0.1288, 0.9026], ["Cl", "1a", 0.8195, 0.8538, 0.6246], ["Cl", "1a", 0.8595, 0.2729, 0.1229], ["Cl", "1a", 0.8747, 0.8265, 0.139], ["Cl", "1a", 0.8935, 0.2442, 0.5874]], "relaxed_in": "r²SCAN+U+rVV10 (U = 1.7 eV on Mn)", "starting_structure": "a calculated one from the Alexandria database"}, "values": {"magnetic_order": "antiferromagnetic", "kind_of_order_is_decided_in_this_method": true, "net_moment_μB_per_formula_unit": 0.0, "site_moments_μB": {"Mn1": [4.49, -4.49], "Mn2": [4.47, -4.47], "Mn3": [4.48, -4.48], "Cl1": [0.04, -0.04], "Cl16": [0.04, -0.04]}, "with_spin_orbit": {"sizes_of_spin_moments_μB": {"Mn": 4.48}}, "without_it_on_the_same_k_points": {"sizes_of_spin_moments_μB": {"Mn": 4.48}}, "list_of_orders": [{"order": "the ground state's order (spins opposed in all of the Mn–Mn pairs at 3.66 Å, none at 6.47 Å and none at 6.86 Å)", "energy_meV_per_magnetic_atom": -0.8}, {"order": "spins opposed in all of the Mn–Mn pairs at 3.66 Å, all at 6.47 Å and none at 6.86 Å", "energy_meV_per_magnetic_atom": -0.8}, {"order": "spins opposed in all of the Mn–Mn pairs at 3.66 Å, none at 6.47 Å and all at 6.86 Å", "energy_meV_per_magnetic_atom": -0.8}, {"order": "spins opposed in all of the Mn–Mn pairs at 3.66 Å, all at 6.47 Å and all at 6.86 Å", "energy_meV_per_magnetic_atom": -0.8}, {"order": "parallel spins", "energy_meV_per_magnetic_atom": 0}]}, "ground_state": {"method": "r²SCAN+U+rVV10", "program": "dft", "energy_above_hull_meV_per_atom": 65}, "notes_on_the_results": {"notes": ["By their coarse meshes of k-points, the list's energies can be several meV off.", "The lowest orders that were compared lie within 1 meV per magnetic atom of each other, so in this method the crystal would order only below about 10 K, if at all, unless other pairs of spins couple more strongly.", "The crystal's relaxation began in space group Cm with 24 atoms in the primitive cell, and didn't keep that symmetry.", "Spins are opposed in all of the Mn2–Mn3 pairs at 3.63 Å and in none at 3.91 Å. The spins form (1 −1 0) layers 1.9 to 2.2 Å apart, two up and two down.", "This is the lowest state found from 14 collinear starts. The list's distances and energies, per Mn, are from rougher runs with fewer k-points, on the structure to which parallel spins first relaxed. With the two compared states relaxed and with the full k-points, this state lies 1.0 meV per Mn below parallel spins. The list leaves out further states, from −0.4 up.", "Parallel spins gain 7.0 meV per Mn by a distortion that changes the crystal's symmetry, to which an opposed order led, and the comparison allows for that."]}}